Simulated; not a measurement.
{"formula": "K3Ti(O2)2F3", "space_group": "Cmcm", "property": "band gap", "method": {"name": "HSE06, without phonons or spin–orbit coupling, but for the values that name the coupling", "program": "dft"}, "notes": ["Coordinates of k are in the reciprocal axes of the conventional cell."], "structure": {"cell": {"a": 9.348, "b": 8.199, "c": 8.837}, "sites": [["K", "4c", 0, 0.2018, 0.25], ["K", "8e", 0.2983, 0, 0], ["Ti", "4c", 0, 0.7608, 0.25], ["O", "8g", 0.1445, 0.9246, 0.25], ["O", "8g", 0.2111, 0.7627, 0.25], ["F", "4c", 0, 0.5191, 0.25], ["F", "8f", 0, 0.2613, 0.5319]], "relaxed_in": "r²SCAN", "starting_structure": "a measured one from the Crystallography Open Database"}, "values": {"band_gap_eV": 4.61, "gap_type": "direct", "valence_top_at": "zone-boundary point k = (1, 0, 0)", "conduction_bottom_at": "zone-boundary point k = (1, 0, 0)", "least_direct_gap_eV": 4.61, "band_gap_with_spin_orbit_eV": 4.61}, "ground_state": {"method": "r²SCAN", "program": "dft", "energy_above_hull_meV_per_atom": 68, "band_gap_eV": 3.09, "magnetic_order": "none"}, "notes_on_the_results": {"notes": ["Spin–orbit coupling doesn't change the gap in r²SCAN on this structure, and so is taken not to change HSE06's.", "The remaining notes are on the crystal's structure and ground state.", "The crystal's relaxation began in space group Cmc2_1 with 22 atoms in the primitive cell, and ended within 0.03 Å of the higher symmetry of space group Cmcm."], "on_the_method": {"known_error": "In our tests on 35 oxides of early transition metals to which it gave over 4 eV, HSE06's gap was always wider than the measured one, mostly an edge of absorption, by 1.0 eV on average."}}, "run_times": {"this_property": ["HSE06 single point with band energies (22 atoms, 3×3×3 k-mesh, bands at 5 k-points): 30 s on 16 vCPUs (AMD EPYC).", "r²SCAN+SOC single point with band energies (22 atoms, 32 k-points, with a search for the band edges over many further k-points): 26 s on 16 vCPUs (AMD EPYC).", "Together these used 15 vCPU-minutes.", "Of these, the runs added for a study of the band edges with spin–orbit coupling (methods run: r²SCAN+SOC) used 6.9 vCPU-minutes.", "A calculation may also rest on runs that weren't added for it."]}}